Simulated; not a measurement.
{"material": "amorphous Ca₀.₉Al₀.₁O₀.₉N₀.₁ on GaN", "family": "amorphous insulators on GaN and silicon carbide", "design": {"channel": "GaN", "host": "Ca", "guest": "Al", "share": 0.1, "nitrogen": 0.1}, "what": "one periodic stack of amorphous Ca₀.₉Al₀.₁O₀.₉N₀.₁ and GaN(0001), with two interfaces", "formula": "Al6Ca54Ga120H18N126O63", "method": "Quenched from the melt with the learned potential PET-MAD, and partly relaxed in r²SCAN with the channel's inner planes held. The barriers use this stack's line-up, HSE06 edges for the channel, and dielectric-dependent PBE0 edges for the vibrating glass. The channel is two mirrored halves, whose backs are capped with hydrogen and face each other across a gap.", "check_against_measurements": {"summary": "Barriers for holes were compared with 18 photoemission values from three groups, mostly of simple oxides on GaN. A change of insulator within one group's values was 0.63 eV off, against 1.03 eV for predicting no change, but among the metal oxides alone it was hardly better than predicting no change. Barriers for electrons failed the same check (1.6 eV off, no better than no change), and oxynitrides, the interface's own dipole and the other properties are unchecked.", "properties": {"barrier for holes": {"bar": "missed, with an error in a change of 0.63 eV, where 0.5 was allowed and predicting no change gives 1.03", "least_change_taken_as_resolved": "0.65 eV"}}, "failed": {"barrier for electrons": "an error in a change of 1.63 eV, against a bar of 0.50 and 1.60 for predicting no change"}}, "known_limit": "Against 12 measured cases on GaN and SiC, ten of this method's conduction edges were within about 0.8 eV, as often high as low. MgO's was about 3 eV too low, and that of an oxide of Al and Ti 1.5 eV too high. So a change in the barrier for electrons between insulators was no better than predicting none.", "caveats": ["By our own rule, a cell is partly crystallised if its cations' strongest Bragg peak is over half a perfect crystal's. Glassy ones have 0.15 to 0.4 of it, and some lie between.", "The hybrid's gaps of these glasses can miss those of real films by about 2 eV either way. Silica's is 9.9 eV against a measured 8.9 (Afanas'ev and Stesmans, 2000), and MgO's barriers on GaN are 2.3 eV for holes and 0.1 for electrons, against a measured 1.2 and 2.8 (Supardan and colleagues, 2019)."], "quench_ps": 13.8, "partly_crystallised": false, "strongest_bragg_peak_of_the_cations": 0.275, "barriers_ev": {"electrons": null, "holes": null}, "r2scan_gap_at_one_k_point_ev": 0.037, "largest_force_left_ev_angstrom": 0.214, "structure_from_learned_potential": {"lattice_angstrom": [[9.567, 5.524, 0.0], [-9.567, 5.524, 0.0], [0.0, 0.0, 52.828]], "sites_fractional": [["Ga", 0.0021, 0.5048, 0.5308], ["Ga", 0.1702, 0.8346, 0.525], ["Ga", 0.0043, 0.0062, 0.5329], ["Ga", 0.1704, 0.333, 0.5301], ["Ga", 0.3459, 0.6709, 0.5317], ["Ga", 0.3313, 0.1656, 0.5333], ["Ga", 0.4973, 0.4962, 0.5203], ["Ga", 0.6685, 0.8342, 0.5321], ["Ga", 0.5109, 0.0005, 0.5323], ["Ga", 0.6625, 0.3353, 0.5317], ["Ga", 0.8338, 0.6635, 0.535], ["Ga", 0.836, 0.1741, 0.5199], ["N", 0.1746, 0.6688, 0.5195], ["N", 0.3408, 0.003, 0.521], ["N", 0.168, 0.1649, 0.5191], ["N", 0.3314, 0.5007, 0.5175], ["N", 0.5067, 0.836, 0.5187], ["N", 0.4946, 0.3267, 0.5183], ["N", 0.6692, 0.6663, 0.5202], ["N", 0.8362, 0.0028, 0.5199], ["N", 0.6664, 0.1717, 0.5183], ["N", 0.8323, 0.5013, 0.5199], ["N", 0.9989, 0.834, 0.5219], ["N", 0.0068, 0.34, 0.5184], ["Ga", 0.1681, 0.6657, 0.4812], ["Ga", 0.336, 0.0022, 0.4817], ["Ga", 0.1672, 0.1661, 0.4819], ["Ga", 0.3304, 0.5005, 0.4801], ["Ga", 0.5006, 0.8336, 0.4818], ["Ga", 0.4992, 0.3292, 0.4805], ["Ga", 0.6704, 0.6697, 0.4811], ["Ga", 0.8337, 0.9972, 0.4809], ["Ga", 0.6629, 0.1669, 0.4805], ["Ga", 0.8328, 0.5004, 0.4824], ["Ga", 0.9982, 0.833, 0.4818], ["Ga", 0.0041, 0.3375, 0.4802], ["N", 0.0, 0.5, 0.4698], ["N", 0.1667, 0.8333, 0.4698], ["N", 0.0, 0.0, 0.4698], ["N", 0.1667, 0.3333, 0.4698], ["N", 0.3333, 0.6667, 0.4698], ["N", 0.3333, 0.1667, 0.4698], ["N", 0.5, 0.5, 0.4698], ["N", 0.6667, 0.8333, 0.4698], ["N", 0.5, 0.0, 0.4698], ["N", 0.6667, 0.3333, 0.4698], ["N", 0.8333, 0.6667, 0.4698], ["N", 0.8333, 0.1667, 0.4698], ["Ga", 0.0, 0.5, 0.4328], ["Ga", 0.1667, 0.8333, 0.4328], ["Ga", 0.0, 0.0, 0.4328], ["Ga", 0.1667, 0.3333, 0.4328], ["Ga", 0.3333, 0.6667, 0.4328], ["Ga", 0.3333, 0.1667, 0.4328], ["Ga", 0.5, 0.5, 0.4328], ["Ga", 0.6667, 0.8333, 0.4328], ["Ga", 0.5, 0.0, 0.4328], ["Ga", 0.6667, 0.3333, 0.4328], ["Ga", 0.8333, 0.6667, 0.4328], ["Ga", 0.8333, 0.1667, 0.4328], ["N", 0.1667, 0.6667, 0.4207], ["N", 0.3333, 1.0, 0.4207], ["N", 0.1667, 0.1667, 0.4207], ["N", 0.3333, 0.5, 0.4207], ["N", 0.5, 0.8333, 0.4207], ["N", 0.5, 0.3333, 0.4207], ["N", 0.6667, 0.6667, 0.4207], ["N", 0.8333, 1.0, 0.4207], ["N", 0.6667, 0.1667, 0.4207], ["N", 0.8333, 0.5, 0.4207], ["N", 0.0, 0.8333, 0.4207], ["N", 1.0, 0.3333, 0.4207], ["Ga", 0.1667, 0.6667, 0.3836], ["Ga", 0.3333, 1.0, 0.3836], ["Ga", 0.1667, 0.1667, 0.3836], ["Ga", 0.3333, 0.5, 0.3836], ["Ga", 0.5, 0.8333, 0.3836], ["Ga", 0.5, 0.3333, 0.3836], ["Ga", 0.6667, 0.6667, 0.3836], ["Ga", 0.8333, 1.0, 0.3836], ["Ga", 0.6667, 0.1667, 0.3836], ["Ga", 0.8333, 0.5, 0.3836], ["Ga", 0.0, 0.8333, 0.3836], ["Ga", 1.0, 0.3333, 0.3836], ["N", 0.0, 0.5, 0.3715], ["N", 0.1667, 0.8333, 0.3715], ["N", 0.0, 0.0, 0.3715], ["N", 0.1667, 0.3333, 0.3715], ["N", 0.3333, 0.6667, 0.3715], ["N", 0.3333, 0.1667, 0.3715], ["N", 0.5, 0.5, 0.3715], ["N", 0.6667, 0.8333, 0.3715], ["N", 0.5, 0.0, 0.3715], ["N", 0.6667, 0.3333, 0.3715], ["N", 0.8333, 0.6667, 0.3715], ["N", 0.8333, 0.1667, 0.3715], ["Ga", 0.0, 0.5, 0.3345], ["Ga", 0.1667, 0.8333, 0.3345], ["Ga", 0.0, 0.0, 0.3345], ["Ga", 0.1667, 0.3333, 0.3345], ["Ga", 0.3333, 0.6667, 0.3345], ["Ga", 0.3333, 0.1667, 0.3345], ["Ga", 0.5, 0.5, 0.3345], ["Ga", 0.6667, 0.8333, 0.3345], ["Ga", 0.5, 0.0, 0.3345], ["Ga", 0.6667, 0.3333, 0.3345], ["Ga", 0.8333, 0.6667, 0.3345], ["Ga", 0.8333, 0.1667, 0.3345], ["N", 0.1667, 0.6667, 0.3223], ["N", 0.3333, 1.0, 0.3223], ["N", 0.1667, 0.1667, 0.3223], ["N", 0.3333, 0.5, 0.3223], ["N", 0.5, 0.8333, 0.3223], ["N", 0.5, 0.3333, 0.3223], ["N", 0.6667, 0.6667, 0.3223], ["N", 0.8333, 1.0, 0.3223], ["N", 0.6667, 0.1667, 0.3223], ["N", 0.8333, 0.5, 0.3223], ["N", 0.0, 0.8333, 0.3223], ["N", 1.0, 0.3333, 0.3223], ["H", 0.3333, 1.0, 0.303], ["H", 0.1667, 0.1667, 0.303], ["H", 0.3333, 0.5, 0.303], ["H", 0.5, 0.8333, 0.303], ["H", 0.6667, 0.6667, 0.303], ["H", 0.6667, 0.1667, 0.303], ["H", 0.8333, 0.5, 0.303], ["H", 0.0, 0.8333, 0.303], ["H", 1.0, 0.3333, 0.303], ["Ga", 0.9983, 0.4922, 0.9987], ["Ga", 0.1723, 0.8313, 0.9986], ["Ga", 0.9982, 0.0006, 0.0086], ["Ga", 0.1743, 0.3358, 0.9996], ["Ga", 0.335, 0.6693, 0.0068], ["Ga", 0.3218, 0.1523, 0.9993], ["Ga", 0.4995, 0.4939, 0.0082], ["Ga", 0.6606, 0.8175, 0.9989], ["Ga", 0.5059, 0.007, 0.9986], ["Ga", 0.6657, 0.3396, 0.9984], ["Ga", 0.8447, 0.6694, 0.9983], ["Ga", 0.8352, 0.165, 0.9987], ["N", 0.1642, 0.6621, 0.0121], ["N", 0.3359, 0.9952, 0.0121], ["N", 0.1664, 0.1679, 0.0134], ["N", 0.3367, 0.503, 0.0137], ["N", 0.5039, 0.8367, 0.0117], ["N", 0.4897, 0.3215, 0.0123], ["N", 0.672, 0.6594, 0.0123], ["N", 0.8245, 0.9905, 0.012], ["N", 0.6715, 0.1733, 0.011], ["N", 0.8367, 0.5018, 0.0115], ["N", 0.0063, 0.8353, 0.012], ["N", 0.004, 0.3293, 0.0117], ["Ga", 0.1639, 0.6658, 0.0497], ["Ga", 0.3339, 0.999, 0.0489], ["Ga", 0.1692, 0.1691, 0.0504], ["Ga", 0.3318, 0.499, 0.0512], ["Ga", 0.5023, 0.8364, 0.0496], ["Ga", 0.4994, 0.3289, 0.0499], ["Ga", 0.67, 0.6682, 0.0499], ["Ga", 0.8302, 0.9999, 0.0499], ["Ga", 0.6676, 0.1681, 0.0484], ["Ga", 0.8336, 0.4998, 0.0485], ["Ga", 0.0009, 0.8311, 0.0499], ["Ga", 1.0, 0.3328, 0.0486], ["N", 0.0, 0.5, 0.0613], ["N", 0.1667, 0.8333, 0.0613], ["N", 0.0, 0.0, 0.0613], ["N", 0.1667, 0.3333, 0.0613], ["N", 0.3333, 0.6667, 0.0613], ["N", 0.3333, 0.1667, 0.0613], ["N", 0.5, 0.5, 0.0613], ["N", 0.6667, 0.8333, 0.0613], ["N", 0.5, 0.0, 0.0613], ["N", 0.6667, 0.3333, 0.0613], ["N", 0.8333, 0.6667, 0.0613], ["N", 0.8333, 0.1667, 0.0613], ["Ga", 0.0, 0.5, 0.0983], ["Ga", 0.1667, 0.8333, 0.0983], ["Ga", 0.0, 0.0, 0.0983], ["Ga", 0.1667, 0.3333, 0.0983], ["Ga", 0.3333, 0.6667, 0.0983], ["Ga", 0.3333, 0.1667, 0.0983], ["Ga", 0.5, 0.5, 0.0983], ["Ga", 0.6667, 0.8333, 0.0983], ["Ga", 0.5, 0.0, 0.0983], ["Ga", 0.6667, 0.3333, 0.0983], ["Ga", 0.8333, 0.6667, 0.0983], ["Ga", 0.8333, 0.1667, 0.0983], ["N", 0.1667, 0.6667, 0.1104], ["N", 0.3333, 1.0, 0.1104], ["N", 0.1667, 0.1667, 0.1104], ["N", 0.3333, 0.5, 0.1104], ["N", 0.5, 0.8333, 0.1104], ["N", 0.5, 0.3333, 0.1104], ["N", 0.6667, 0.6667, 0.1104], ["N", 0.8333, 1.0, 0.1104], ["N", 0.6667, 0.1667, 0.1104], ["N", 0.8333, 0.5, 0.1104], ["N", 0.0, 0.8333, 0.1104], ["N", 1.0, 0.3333, 0.1104], ["Ga", 0.1667, 0.6667, 0.1475], ["Ga", 0.3333, 1.0, 0.1475], ["Ga", 0.1667, 0.1667, 0.1475], ["Ga", 0.3333, 0.5, 0.1475], ["Ga", 0.5, 0.8333, 0.1475], ["Ga", 0.5, 0.3333, 0.1475], ["Ga", 0.6667, 0.6667, 0.1475], ["Ga", 0.8333, 1.0, 0.1475], ["Ga", 0.6667, 0.1667, 0.1475], ["Ga", 0.8333, 0.5, 0.1475], ["Ga", 0.0, 0.8333, 0.1475], ["Ga", 1.0, 0.3333, 0.1475], ["N", 0.0, 0.5, 0.1596], ["N", 0.1667, 0.8333, 0.1596], ["N", 0.0, 0.0, 0.1596], ["N", 0.1667, 0.3333, 0.1596], ["N", 0.3333, 0.6667, 0.1596], ["N", 0.3333, 0.1667, 0.1596], ["N", 0.5, 0.5, 0.1596], ["N", 0.6667, 0.8333, 0.1596], ["N", 0.5, 0.0, 0.1596], ["N", 0.6667, 0.3333, 0.1596], ["N", 0.8333, 0.6667, 0.1596], ["N", 0.8333, 0.1667, 0.1596], ["Ga", 0.0, 0.5, 0.1967], ["Ga", 0.1667, 0.8333, 0.1967], ["Ga", 0.0, 0.0, 0.1967], ["Ga", 0.1667, 0.3333, 0.1967], ["Ga", 0.3333, 0.6667, 0.1967], ["Ga", 0.3333, 0.1667, 0.1967], ["Ga", 0.5, 0.5, 0.1967], ["Ga", 0.6667, 0.8333, 0.1967], ["Ga", 0.5, 0.0, 0.1967], ["Ga", 0.6667, 0.3333, 0.1967], ["Ga", 0.8333, 0.6667, 0.1967], ["Ga", 0.8333, 0.1667, 0.1967], ["N", 0.1667, 0.6667, 0.2088], ["N", 0.3333, 1.0, 0.2088], ["N", 0.1667, 0.1667, 0.2088], ["N", 0.3333, 0.5, 0.2088], ["N", 0.5, 0.8333, 0.2088], ["N", 0.5, 0.3333, 0.2088], ["N", 0.6667, 0.6667, 0.2088], ["N", 0.8333, 1.0, 0.2088], ["N", 0.6667, 0.1667, 0.2088], ["N", 0.8333, 0.5, 0.2088], ["N", 0.0, 0.8333, 0.2088], ["N", 1.0, 0.3333, 0.2088], ["H", 0.3333, 1.0, 0.2281], ["H", 0.1667, 0.1667, 0.2281], ["H", 0.3333, 0.5, 0.2281], ["H", 0.5, 0.8333, 0.2281], ["H", 0.6667, 0.6667, 0.2281], ["H", 0.6667, 0.1667, 0.2281], ["H", 0.8333, 0.5, 0.2281], ["H", 0.0, 0.8333, 0.2281], ["H", 1.0, 0.3333, 0.2281], ["N", 0.4285, 0.3612, 0.8712], ["Ca", 0.209, 0.5447, 0.7521], ["Ca", 0.5194, 0.8324, 0.5929], ["Ca", 0.6605, 0.7528, 0.6443], ["Ca", 0.8768, 0.8499, 0.5942], ["Ca", 0.3039, 0.2583, 0.9396], ["O", 0.0075, 0.0399, 0.5688], ["N", 0.728, 0.6646, 0.6861], ["O", 0.6694, 0.6329, 0.8481], ["Al", 0.5363, 0.3447, 0.8965], ["Ca", 0.646, 0.8322, 0.8396], ["O", 0.5516, 0.9751, 0.8418], ["O", 0.6901, 0.3286, 0.8858], ["O", 0.5449, 0.0239, 0.6226], ["N", 0.4331, 0.1741, 0.914], ["O", 0.9444, 0.7453, 0.7922], ["O", 0.8241, 0.1649, 0.6518], ["Ca", 0.2426, 0.6151, 0.6683], ["O", 0.179, 0.65, 0.8779], ["Ca", 0.1064, 0.2315, 0.7867], ["Ca", 0.0108, 0.5609, 0.8033], ["Ca", 0.5999, 0.0987, 0.8801], ["Ca", 0.2751, 0.828, 0.7177], ["Ca", 0.0036, 0.0958, 0.6447], ["O", 0.9942, 0.4754, 0.9645], ["O", 0.8786, 0.1958, 0.8582], ["O", 0.5301, 0.6152, 0.6137], ["Ca", 0.7496, 0.17, 0.8198], ["Ca", 0.3189, 0.208, 0.8369], ["O", 0.8713, 0.0157, 0.8177], ["Ca", 0.8209, 0.4533, 0.5851], ["O", 0.8272, 0.4026, 0.8255], ["O", 0.1785, 0.8887, 0.8575], ["N", 0.0403, 0.8004, 0.7249], ["Ca", 0.1454, 0.9258, 0.7669], ["N", 0.765, 0.6203, 0.7018], ["Ca", 0.0344, 0.3201, 0.9464], ["O", 0.4043, 0.6109, 0.85], ["O", 0.8115, 0.6518, 0.5706], ["Ca", 0.3219, 0.792, 0.8454], ["Ca", 0.9372, 0.9556, 0.7238], ["O", 0.6933, 0.8368, 0.5671], ["Ca", 0.8357, 0.6611, 0.7495], ["Ca", 0.3087, 0.4401, 0.6296], ["Al", 0.7285, 0.1041, 0.624], ["O", 0.9006, 0.3072, 0.7154], ["O", 0.3836, 0.6607, 0.5655], ["Ca", 0.5302, 0.6246, 0.7583], ["O", 0.1808, 0.5677, 0.7103], ["O", 0.1725, 0.2203, 0.6129], ["O", 0.7061, 0.0815, 0.9129], ["O", 0.2545, 0.7006, 0.8061], ["O", 0.1843, 0.5764, 0.6231], ["O", 0.767, 0.9704, 0.614], ["O", 0.628, 0.5198, 0.9112], ["Ca", 0.546, 0.7819, 0.7097], ["Ca", 0.7229, 0.46, 0.8528], ["O", 0.868, 0.7064, 0.9634], ["Ca", 0.9761, 0.3884, 0.6397], ["O", 0.2274, 0.3603, 0.9665], ["O", 0.6782, 0.0771, 0.7766], ["O", 0.105, 0.1178, 0.852], ["Al", 0.1732, 0.1843, 0.5805], ["Ca", 0.8127, 0.0845, 0.5742], ["O", 0.232, 0.8291, 0.6691], ["O", 0.9593, 0.8488, 0.6365], ["O", 0.0545, 0.3678, 0.9041], ["Ca", 0.4406, 0.8672, 0.7829], ["Ca", 0.5576, 0.0816, 0.7402], ["O", 0.9807, 0.5684, 0.6619], ["Ca", 0.7021, 0.6103, 0.8047], ["Ca", 0.3519, 0.5622, 0.8074], ["O", 0.0086, 0.5146, 0.5651], ["Ca", 0.0464, 0.9176, 0.8254], ["O", 0.0872, 0.1069, 0.9219], ["Ca", 0.9177, 0.127, 0.8996], ["Al", 0.0933, 0.7495, 0.8804], ["Ca", 0.6519, 0.2323, 0.9378], ["Ca", 0.1814, 0.514, 0.5826], ["Ca", 0.9348, 0.4129, 0.8751], ["O", 0.6407, 0.379, 0.9658], ["Ca", 0.7745, 0.934, 0.7778], ["Ca", 0.7823, 0.1182, 0.6912], ["O", 0.3131, 0.4271, 0.7704], ["O", 0.3504, 0.9663, 0.7561], ["Ca", 0.6466, 0.5765, 0.9514], ["O", 0.2175, 0.1074, 0.798], ["O", 0.5573, 0.011, 0.5662], ["O", 0.7319, 0.7938, 0.7416], ["O", 0.6277, 0.3319, 0.5659], ["Ca", 0.3359, 0.9748, 0.9407], ["O", 0.0962, 0.8312, 0.9102], ["O", 0.3083, 0.1542, 0.5689], ["Ca", 0.7837, 0.7151, 0.8863], ["O", 0.9743, 0.0743, 0.6887], ["Ca", 0.1021, 0.3105, 0.7002], ["O", 0.5205, 0.0219, 0.9638], ["O", 0.5835, 0.7363, 0.7977], ["O", 0.2592, 0.0953, 0.9668], ["O", 0.1525, 0.3737, 0.6614], ["Ca", 0.4971, 0.1405, 0.5881], ["Ca", 0.5747, 0.5939, 0.5746], ["N", 0.5516, 0.9832, 0.7037], ["O", 0.8363, 0.9282, 0.8697], ["Ca", 0.259, 0.5012, 0.8853], ["Ca", 0.9625, 0.5252, 0.7029], ["O", 0.0355, 0.4021, 0.7804], ["O", 0.4572, 0.4235, 0.8185], ["O", 0.6339, 0.4958, 0.7683], ["O", 0.1627, 0.8111, 0.9642], ["O", 0.4156, 0.7378, 0.7476], ["Ca", 0.1978, 0.0626, 0.8897], ["Al", 0.4862, 0.5065, 0.8496], ["Ca", 0.8763, 0.2455, 0.7556], ["Ca", 0.1039, 0.7309, 0.6324], ["Ca", 0.0449, 0.933, 0.9492], ["Ca", 0.6658, 0.9577, 0.9473], ["O", 0.9709, 0.1021, 0.7562], ["O", 0.844, 0.1442, 0.9646], ["Ca", 0.004, 0.6389, 0.9414], ["Ca", 0.0254, 0.8175, 0.6778], ["Al", 0.9297, 0.0749, 0.8489], ["O", 0.9173, 0.6276, 0.8733], ["Ca", 0.4295, 0.315, 0.7796], ["O", 0.4838, 0.7361, 0.6673], ["O", 0.8126, 0.2515, 0.6036], ["O", 0.1817, 0.3304, 0.565], ["Ca", 0.4643, 0.9387, 0.6627], ["O", 0.6245, 0.7621, 0.9658]]}, "structure_after_r2scan": {"lattice_angstrom": [[9.567, 5.524, 0.0], [-9.567, 5.524, 0.0], [0.0, 0.0, 52.828]], "sites_fractional": [["Ga", 0.9979, 0.5018, 0.5303], ["Ga", 0.1707, 0.8315, 0.5402], ["Ga", 0.0005, 0.0028, 0.5323], ["Ga", 0.1673, 0.3335, 0.5302], ["Ga", 0.3424, 0.6714, 0.531], ["Ga", 0.3279, 0.1623, 0.533], ["Ga", 0.4958, 0.4954, 0.521], ["Ga", 0.6674, 0.8361, 0.5323], ["Ga", 0.5059, 0.0008, 0.5322], ["Ga", 0.6611, 0.3328, 0.5316], ["Ga", 0.8335, 0.6653, 0.5349], ["Ga", 0.8359, 0.1751, 0.5253], ["N", 0.1709, 0.6673, 0.5203], ["N", 0.3368, 0.0009, 0.5211], ["N", 0.1658, 0.1658, 0.5189], ["N", 0.3307, 0.4996, 0.5174], ["N", 0.5056, 0.8367, 0.5185], ["N", 0.4933, 0.3269, 0.5182], ["N", 0.6659, 0.6661, 0.52], ["N", 0.8337, 0.0013, 0.519], ["N", 0.6657, 0.171, 0.518], ["N", 0.8284, 0.5007, 0.5194], ["N", 0.9976, 0.8332, 0.5218], ["N", 0.0055, 0.3386, 0.5174], ["Ga", 0.1675, 0.6686, 0.4833], ["Ga", 0.3326, 0.9986, 0.4838], ["Ga", 0.1667, 0.1658, 0.4822], ["Ga", 0.3299, 0.5005, 0.4806], ["Ga", 0.5007, 0.8343, 0.482], ["Ga", 0.4987, 0.3284, 0.481], ["Ga", 0.6711, 0.6704, 0.4818], ["Ga", 0.8341, 0.9989, 0.4817], ["Ga", 0.6644, 0.1665, 0.4813], ["Ga", 0.8326, 0.5008, 0.4825], ["Ga", 0.001, 0.833, 0.4841], ["Ga", 0.002, 0.3356, 0.4808], ["N", 0.0, 0.5, 0.4698], ["N", 0.1667, 0.8333, 0.4698], ["N", 0.0, 0.0, 0.4698], ["N", 0.1667, 0.3333, 0.4698], ["N", 0.3333, 0.6667, 0.4698], ["N", 0.3333, 0.1667, 0.4698], ["N", 0.5, 0.5, 0.4698], ["N", 0.6667, 0.8333, 0.4698], ["N", 0.5, 0.0, 0.4698], ["N", 0.6667, 0.3333, 0.4698], ["N", 0.8333, 0.6667, 0.4698], ["N", 0.8333, 0.1667, 0.4698], ["Ga", 0.0, 0.5, 0.4328], ["Ga", 0.1667, 0.8333, 0.4328], ["Ga", 0.0, 0.0, 0.4328], ["Ga", 0.1667, 0.3333, 0.4328], ["Ga", 0.3333, 0.6667, 0.4328], ["Ga", 0.3333, 0.1667, 0.4328], ["Ga", 0.5, 0.5, 0.4328], ["Ga", 0.6667, 0.8333, 0.4328], ["Ga", 0.5, 0.0, 0.4328], ["Ga", 0.6667, 0.3333, 0.4328], ["Ga", 0.8333, 0.6667, 0.4328], ["Ga", 0.8333, 0.1667, 0.4328], ["N", 0.1667, 0.6667, 0.4207], ["N", 0.3333, 1.0, 0.4207], ["N", 0.1667, 0.1667, 0.4207], ["N", 0.3333, 0.5, 0.4207], ["N", 0.5, 0.8333, 0.4207], ["N", 0.5, 0.3333, 0.4207], ["N", 0.6667, 0.6667, 0.4207], ["N", 0.8333, 1.0, 0.4207], ["N", 0.6667, 0.1667, 0.4207], ["N", 0.8333, 0.5, 0.4207], ["N", 0.0, 0.8333, 0.4207], ["N", 1.0, 0.3333, 0.4207], ["Ga", 0.1667, 0.6667, 0.3836], ["Ga", 0.3333, 1.0, 0.3836], ["Ga", 0.1667, 0.1667, 0.3836], ["Ga", 0.3333, 0.5, 0.3836], ["Ga", 0.5, 0.8333, 0.3836], ["Ga", 0.5, 0.3333, 0.3836], ["Ga", 0.6667, 0.6667, 0.3836], ["Ga", 0.8333, 1.0, 0.3836], ["Ga", 0.6667, 0.1667, 0.3836], ["Ga", 0.8333, 0.5, 0.3836], ["Ga", 0.0, 0.8333, 0.3836], ["Ga", 1.0, 0.3333, 0.3836], ["N", 0.0, 0.5, 0.3715], ["N", 0.1667, 0.8333, 0.3715], ["N", 0.0, 0.0, 0.3715], ["N", 0.1667, 0.3333, 0.3715], ["N", 0.3333, 0.6667, 0.3715], ["N", 0.3333, 0.1667, 0.3715], ["N", 0.5, 0.5, 0.3715], ["N", 0.6667, 0.8333, 0.3715], ["N", 0.5, 0.0, 0.3715], ["N", 0.6667, 0.3333, 0.3715], ["N", 0.8333, 0.6667, 0.3715], ["N", 0.8333, 0.1667, 0.3715], ["Ga", 0.0, 0.5, 0.3345], ["Ga", 0.1667, 0.8333, 0.3345], ["Ga", 0.0, 0.0, 0.3345], ["Ga", 0.1667, 0.3333, 0.3345], ["Ga", 0.3333, 0.6667, 0.3345], ["Ga", 0.3333, 0.1667, 0.3345], ["Ga", 0.5, 0.5, 0.3345], ["Ga", 0.6667, 0.8333, 0.3345], ["Ga", 0.5, 0.0, 0.3345], ["Ga", 0.6667, 0.3333, 0.3345], ["Ga", 0.8333, 0.6667, 0.3345], ["Ga", 0.8333, 0.1667, 0.3345], ["N", 0.1667, 0.6667, 0.3223], ["N", 0.3333, 1.0, 0.3223], ["N", 0.1667, 0.1667, 0.3223], ["N", 0.3333, 0.5, 0.3223], ["N", 0.5, 0.8333, 0.3223], ["N", 0.5, 0.3333, 0.3223], ["N", 0.6667, 0.6667, 0.3223], ["N", 0.8333, 1.0, 0.3223], ["N", 0.6667, 0.1667, 0.3223], ["N", 0.8333, 0.5, 0.3223], ["N", 0.0, 0.8333, 0.3223], ["N", 1.0, 0.3333, 0.3223], ["H", 0.3333, 1.0, 0.303], ["H", 0.1667, 0.1667, 0.303], ["H", 0.3333, 0.5, 0.303], ["H", 0.5, 0.8333, 0.303], ["H", 0.6667, 0.6667, 0.303], ["H", 0.6667, 0.1667, 0.303], ["H", 0.8333, 0.5, 0.303], ["H", 0.0, 0.8333, 0.303], ["H", 1.0, 0.3333, 0.303], ["Ga", 0.0003, 0.4942, 0.998], ["Ga", 0.1691, 0.8345, 0.9993], ["Ga", 0.992, 0.0062, 0.9959], ["Ga", 0.1754, 0.3332, 0.9993], ["Ga", 0.3337, 0.6693, 0.0065], ["Ga", 0.3209, 0.1535, 0.9997], ["Ga", 0.4999, 0.4971, 0.0072], ["Ga", 0.6622, 0.821, 0.9987], ["Ga", 0.5066, 0.0061, 0.9985], ["Ga", 0.6635, 0.3438, 0.9989], ["Ga", 0.8496, 0.6757, 0.9979], ["Ga", 0.8324, 0.1699, 0.9988], ["N", 0.1641, 0.6637, 0.012], ["N", 0.3376, 0.9968, 0.0121], ["N", 0.1647, 0.1664, 0.0128], ["N", 0.336, 0.5038, 0.0135], ["N", 0.5023, 0.8355, 0.0117], ["N", 0.4902, 0.3253, 0.0127], ["N", 0.6732, 0.6619, 0.012], ["N", 0.8209, 0.9963, 0.0115], ["N", 0.6679, 0.1764, 0.0112], ["N", 0.8378, 0.5033, 0.011], ["N", 0.0058, 0.8395, 0.0119], ["N", 0.0053, 0.3321, 0.0114], ["Ga", 0.1636, 0.6664, 0.0494], ["Ga", 0.3339, 0.9993, 0.0488], ["Ga", 0.1655, 0.1656, 0.0488], ["Ga", 0.3314, 0.4986, 0.0508], ["Ga", 0.5028, 0.8365, 0.0493], ["Ga", 0.4985, 0.3292, 0.0498], ["Ga", 0.6706, 0.6687, 0.0495], ["Ga", 0.833, 0.0004, 0.0482], ["Ga", 0.6675, 0.1682, 0.0483], ["Ga", 0.8343, 0.5011, 0.0481], ["Ga", 0.0009, 0.8352, 0.0483], ["Ga", 0.0004, 0.3328, 0.0483], ["N", 0.0, 0.5, 0.0613], ["N", 0.1667, 0.8333, 0.0613], ["N", 0.0, 0.0, 0.0613], ["N", 0.1667, 0.3333, 0.0613], ["N", 0.3333, 0.6667, 0.0613], ["N", 0.3333, 0.1667, 0.0613], ["N", 0.5, 0.5, 0.0613], ["N", 0.6667, 0.8333, 0.0613], ["N", 0.5, 0.0, 0.0613], ["N", 0.6667, 0.3333, 0.0613], ["N", 0.8333, 0.6667, 0.0613], ["N", 0.8333, 0.1667, 0.0613], ["Ga", 0.0, 0.5, 0.0983], ["Ga", 0.1667, 0.8333, 0.0983], ["Ga", 0.0, 0.0, 0.0983], ["Ga", 0.1667, 0.3333, 0.0983], ["Ga", 0.3333, 0.6667, 0.0983], ["Ga", 0.3333, 0.1667, 0.0983], ["Ga", 0.5, 0.5, 0.0983], ["Ga", 0.6667, 0.8333, 0.0983], ["Ga", 0.5, 0.0, 0.0983], ["Ga", 0.6667, 0.3333, 0.0983], ["Ga", 0.8333, 0.6667, 0.0983], ["Ga", 0.8333, 0.1667, 0.0983], ["N", 0.1667, 0.6667, 0.1104], ["N", 0.3333, 1.0, 0.1104], ["N", 0.1667, 0.1667, 0.1104], ["N", 0.3333, 0.5, 0.1104], ["N", 0.5, 0.8333, 0.1104], ["N", 0.5, 0.3333, 0.1104], ["N", 0.6667, 0.6667, 0.1104], ["N", 0.8333, 1.0, 0.1104], ["N", 0.6667, 0.1667, 0.1104], ["N", 0.8333, 0.5, 0.1104], ["N", 0.0, 0.8333, 0.1104], ["N", 1.0, 0.3333, 0.1104], ["Ga", 0.1667, 0.6667, 0.1475], ["Ga", 0.3333, 1.0, 0.1475], ["Ga", 0.1667, 0.1667, 0.1475], ["Ga", 0.3333, 0.5, 0.1475], ["Ga", 0.5, 0.8333, 0.1475], ["Ga", 0.5, 0.3333, 0.1475], ["Ga", 0.6667, 0.6667, 0.1475], ["Ga", 0.8333, 1.0, 0.1475], ["Ga", 0.6667, 0.1667, 0.1475], ["Ga", 0.8333, 0.5, 0.1475], ["Ga", 0.0, 0.8333, 0.1475], ["Ga", 1.0, 0.3333, 0.1475], ["N", 0.0, 0.5, 0.1596], ["N", 0.1667, 0.8333, 0.1596], ["N", 0.0, 0.0, 0.1596], ["N", 0.1667, 0.3333, 0.1596], ["N", 0.3333, 0.6667, 0.1596], ["N", 0.3333, 0.1667, 0.1596], ["N", 0.5, 0.5, 0.1596], ["N", 0.6667, 0.8333, 0.1596], ["N", 0.5, 0.0, 0.1596], ["N", 0.6667, 0.3333, 0.1596], ["N", 0.8333, 0.6667, 0.1596], ["N", 0.8333, 0.1667, 0.1596], ["Ga", 0.0, 0.5, 0.1967], ["Ga", 0.1667, 0.8333, 0.1967], ["Ga", 0.0, 0.0, 0.1967], ["Ga", 0.1667, 0.3333, 0.1967], ["Ga", 0.3333, 0.6667, 0.1967], ["Ga", 0.3333, 0.1667, 0.1967], ["Ga", 0.5, 0.5, 0.1967], ["Ga", 0.6667, 0.8333, 0.1967], ["Ga", 0.5, 0.0, 0.1967], ["Ga", 0.6667, 0.3333, 0.1967], ["Ga", 0.8333, 0.6667, 0.1967], ["Ga", 0.8333, 0.1667, 0.1967], ["N", 0.1667, 0.6667, 0.2088], ["N", 0.3333, 1.0, 0.2088], ["N", 0.1667, 0.1667, 0.2088], ["N", 0.3333, 0.5, 0.2088], ["N", 0.5, 0.8333, 0.2088], ["N", 0.5, 0.3333, 0.2088], ["N", 0.6667, 0.6667, 0.2088], ["N", 0.8333, 1.0, 0.2088], ["N", 0.6667, 0.1667, 0.2088], ["N", 0.8333, 0.5, 0.2088], ["N", 0.0, 0.8333, 0.2088], ["N", 1.0, 0.3333, 0.2088], ["H", 0.3333, 1.0, 0.2281], ["H", 0.1667, 0.1667, 0.2281], ["H", 0.3333, 0.5, 0.2281], ["H", 0.5, 0.8333, 0.2281], ["H", 0.6667, 0.6667, 0.2281], ["H", 0.6667, 0.1667, 0.2281], ["H", 0.8333, 0.5, 0.2281], ["H", 0.0, 0.8333, 0.2281], ["H", 1.0, 0.3333, 0.2281], ["N", 0.4522, 0.3311, 0.8673], ["Ca", 0.1742, 0.5182, 0.7494], ["Ca", 0.5058, 0.8309, 0.5928], ["Ca", 0.6379, 0.7602, 0.6436], ["Ca", 0.879, 0.8498, 0.5929], ["Ca", 0.3321, 0.2757, 0.9412], ["O", 0.0017, 0.0434, 0.5677], ["N", 0.7037, 0.6438, 0.6769], ["O", 0.6503, 0.6152, 0.8449], ["Al", 0.5542, 0.3416, 0.8969], ["Ca", 0.6128, 0.8104, 0.8357], ["O", 0.5428, 0.9741, 0.8415], ["O", 0.7201, 0.3432, 0.8883], ["O", 0.5259, 0.0191, 0.6233], ["N", 0.4599, 0.1789, 0.9157], ["O", 0.93, 0.735, 0.7977], ["O", 0.8084, 0.1543, 0.6533], ["Ca", 0.2301, 0.6139, 0.6667], ["O", 0.161, 0.6525, 0.8751], ["Ca", 0.0647, 0.2121, 0.7878], ["Ca", 0.993, 0.5594, 0.8023], ["Ca", 0.6447, 0.1064, 0.88], ["Ca", 0.2421, 0.8135, 0.7193], ["Ca", 0.9869, 0.0847, 0.6432], ["O", 0.0119, 0.4873, 0.9636], ["O", 0.8589, 0.204, 0.8565], ["O", 0.5106, 0.6162, 0.6134], ["Ca", 0.7121, 0.1698, 0.8161], ["Ca", 0.2845, 0.1782, 0.8344], ["O", 0.8485, 0.0576, 0.8112], ["Ca", 0.8073, 0.4471, 0.5864], ["O", 0.774, 0.4096, 0.8182], ["O", 0.186, 0.9126, 0.8576], ["N", 0.0066, 0.7829, 0.7232], ["Ca", 0.1133, 0.9073, 0.7717], ["N", 0.7281, 0.6116, 0.6959], ["Ca", 0.0381, 0.3205, 0.9461], ["O", 0.3927, 0.5897, 0.8513], ["O", 0.7992, 0.6456, 0.5701], ["Ca", 0.3118, 0.8101, 0.8437], ["Ca", 0.9193, 0.9485, 0.7249], ["O", 0.6899, 0.8383, 0.5671], ["Ca", 0.7832, 0.6331, 0.7406], ["Ca", 0.2891, 0.4333, 0.627], ["Al", 0.7088, 0.0974, 0.6258], ["O", 0.9011, 0.3032, 0.7137], ["O", 0.3862, 0.6585, 0.5642], ["Ca", 0.5004, 0.6172, 0.7591], ["O", 0.1651, 0.5613, 0.7072], ["O", 0.1531, 0.2113, 0.612], ["O", 0.7522, 0.0593, 0.9097], ["O", 0.2345, 0.6992, 0.8065], ["O", 0.1721, 0.5687, 0.6213], ["O", 0.7486, 0.9644, 0.615], ["O", 0.619, 0.5214, 0.9088], ["Ca", 0.5173, 0.7851, 0.7108], ["Ca", 0.7244, 0.4639, 0.8547], ["O", 0.8729, 0.7023, 0.9625], ["Ca", 0.9655, 0.3771, 0.6384], ["O", 0.232, 0.3652, 0.966], ["O", 0.6387, 0.0773, 0.7735], ["O", 0.0773, 0.1295, 0.8484], ["Al", 0.1652, 0.187, 0.5796], ["Ca", 0.803, 0.0848, 0.5769], ["O", 0.2097, 0.8262, 0.6689], ["O", 0.9568, 0.8546, 0.635], ["O", 0.0729, 0.3755, 0.9029], ["Ca", 0.4107, 0.8552, 0.7797], ["Ca", 0.5172, 0.1022, 0.7394], ["O", 0.9641, 0.5499, 0.6586], ["Ca", 0.6942, 0.56, 0.8032], ["Ca", 0.3236, 0.5501, 0.808], ["O", 0.9758, 0.4727, 0.564], ["Ca", 0.9833, 0.8669, 0.8356], ["O", 0.1287, 0.127, 0.9188], ["Ca", 0.9704, 0.1396, 0.8943], ["Al", 0.0946, 0.7687, 0.8801], ["Ca", 0.6675, 0.2357, 0.9429], ["Ca", 0.174, 0.5306, 0.5804], ["Ca", 0.9454, 0.4163, 0.8774], ["O", 0.6341, 0.3828, 0.966], ["Ca", 0.7364, 0.9336, 0.7752], ["Ca", 0.7648, 0.1088, 0.6929], ["O", 0.2837, 0.4214, 0.7696], ["O", 0.3142, 0.9543, 0.7552], ["Ca", 0.6567, 0.5863, 0.9503], ["O", 0.199, 0.1081, 0.7945], ["O", 0.5539, 0.0101, 0.5659], ["O", 0.6977, 0.7863, 0.7381], ["O", 0.6204, 0.3226, 0.5654], ["Ca", 0.3502, 0.9782, 0.9419], ["O", 0.1214, 0.8406, 0.9106], ["O", 0.3059, 0.1658, 0.5683], ["Ca", 0.7515, 0.7176, 0.8833], ["O", 0.9732, 0.0536, 0.6872], ["Ca", 0.0915, 0.3006, 0.698], ["O", 0.532, 0.015, 0.9636], ["O", 0.5445, 0.7402, 0.7953], ["O", 0.286, 0.1082, 0.966], ["O", 0.1447, 0.3674, 0.6597], ["Ca", 0.4807, 0.131, 0.5875], ["Ca", 0.5655, 0.5989, 0.575], ["N", 0.5343, 0.9954, 0.7051], ["O", 0.8203, 0.915, 0.8582], ["Ca", 0.271, 0.54, 0.8878], ["Ca", 0.9469, 0.5173, 0.6997], ["O", 0.0059, 0.3949, 0.7795], ["O", 0.4186, 0.4049, 0.8169], ["O", 0.6034, 0.4857, 0.7655], ["O", 0.1731, 0.8208, 0.9649], ["O", 0.3756, 0.7188, 0.7459], ["Ca", 0.258, 0.0891, 0.8906], ["Al", 0.4702, 0.4786, 0.8481], ["Ca", 0.8462, 0.2417, 0.754], ["Ca", 0.0835, 0.728, 0.6331], ["Ca", 0.0662, 0.9495, 0.9475], ["Ca", 0.6999, 0.9703, 0.948], ["O", 0.9355, 0.0954, 0.7548], ["O", 0.8295, 0.1823, 0.9641], ["Ca", 0.0191, 0.6532, 0.9422], ["Ca", 0.0196, 0.8496, 0.6786], ["Al", 0.9029, 0.084, 0.843], ["O", 0.9197, 0.6793, 0.8685], ["Ca", 0.391, 0.3046, 0.7781], ["O", 0.4698, 0.7516, 0.6675], ["O", 0.7939, 0.2449, 0.6055], ["O", 0.18, 0.339, 0.565], ["Ca", 0.4427, 0.9477, 0.6644], ["O", 0.6222, 0.7614, 0.9654]]}, "definitions": "The barrier for holes is the channel's valence edge less the insulator's, and that for electrons is the insulator's conduction edge less the channel's. By our own rule, the glass's valence edge passes over one filled level for every 20 anions, which in oxides usually puts it 0.2 to 0.7 eV under the highest, and with nitrogen can put it further. Its conduction edge passes over up to as many empty levels that are spread over fewer than ten atoms.", "notes_on_the_results": {"why_null": "Most of this design's stacks have no gap, so charge can cross their interfaces and pin the line-up. The mean barriers are left null, as are those of each stack with no gap."}, "run_times": ["r²SCAN and HSE06 on the channel's crystal (4 atoms): 11 s on 16 vCPUs (Intel Xeon).", "melt, quench and vibrations of the glass with PET-MAD, 6 runs (116 atoms): 1,103 to 1,540 s each on 4 vCPUs (AMD EPYC, Intel Xeon).", "r²SCAN relaxation of the glass in the DFT code, 6 runs (116 atoms): 385 to 1,664 s each on 16 vCPUs (Intel Xeon).", "levels of the glass in the DFT code, once with HSE06 and twice with dielectric-dependent PBE0, 6 runs (116 atoms): 487 to 954 s each on 16 vCPUs (Intel Xeon).", "melt and quench of the insulator on the channel with PET-MAD, 10 runs (297 atoms): 513 to 1,358 s each on 16 vCPUs (AMD EPYC, Intel Xeon).", "r²SCAN relaxation of the stack in the DFT code, 10 runs (387 atoms): 1,039 to 2,640 s each on 16 vCPUs (Intel Xeon)."]}